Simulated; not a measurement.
{"formula": "TaIr2", "space_group": "C2/m", "property": "Mössbauer parameters", "of": {"nucleus": "193Ir"}, "method": {"name": "r²SCAN", "program": "dft", "known_error": "These runs use's own PAW data, which differ from the ground state's."}, "notes": ["Spin–orbit coupling is left out, which can move the gradients at and beside Ta and Ir. In our tests it moved some heavy elements' by next to nothing, and Bi's in Bi₂Se₃ by over half."], "caution": "Some of these results are doubtful; see the notes after them.", "structure": {"cell": {"a": 8.756, "b": 3.958, "c": 5.514, "beta": 105.92}, "sites": [["Ta", "4i", 0.3491, 0, 0.1918], ["Ir", "2a", 0, 0, 0], ["Ir", "2c", 0, 0, 0.5], ["Ir", "4i", 0.3281, 0, 0.682]], "relaxed_in": "r²SCAN", "starting_structure": "a calculated one from the Alexandria database"}, "values": {"sites": {"Ir1": {"isomer_shift_mm_per_s": 0.55, "quadrupole_splitting_mm_per_s": -0.32, "Vzz_1e21_V_per_m2": -2.07, "asymmetry": 0.04, "Vzz_axis": "towards a neighbouring Ta"}, "Ir2": {"isomer_shift_mm_per_s": 0.52, "quadrupole_splitting_mm_per_s": 1.41, "Vzz_1e21_V_per_m2": 8.75, "asymmetry": 0.52, "Vzz_axis": "along b"}, "Ir3": {"isomer_shift_mm_per_s": 0.53, "quadrupole_splitting_mm_per_s": -1.24, "Vzz_1e21_V_per_m2": -8.06, "asymmetry": 0.06, "Vzz_axis": "along a (towards a neighbouring Ta)"}}, "mean_isomer_shift_mm_per_s": 0.53}, "ground_state": {"method": "r²SCAN", "program": "dft", "energy_above_hull_meV_per_atom": 60, "magnetic_order": "none"}, "notes_on_the_results": {"notes": ["The parameters are for atoms at rest. Velocities are for the γ ray of 73 keV. The splitting has the sign of eQVzz, for the ground level's tabulated quadrupole moment Q of +751 mb (Stone, IAEA, INDC(NDS)-0833, 2021). A site's number counts its element's sites in the structure's order.", "At Ir1, a coarser mesh of k-points changes the quadrupole splitting by 0.02 mm/s.", "By Löwdin's projections in the DFT code, Ir1's d orbitals hold 7.92 electrons, and dxy + dx²−y² − (dxz + dyz)/2 − dz² is −0.04, with z along the axis of Vzz; Ir2's d orbitals hold 7.93 electrons, and dxy + dx²−y² − (dxz + dyz)/2 − dz² is +0.03, with z along the axis of Vzz; Ir3's d orbitals hold 7.92 electrons, and dxy + dx²−y² − (dxz + dyz)/2 − dz² is −0.03, with z along the axis of Vzz. These counts move charge from anions to cations, so they compare only between sites with like neighbours, and to about 0.03 electron. A positive imbalance makes Vzz more positive, but uneven p orbitals, which aren't counted, often outweigh it.", "The isomer shift is against Ir metal, from the density at the nucleus by a straight line that is fitted to the measured shifts of 7 sites. So few sites make the known error itself unsure, and five of them are complex ions, which we calculated in salts of our own choice.", "The remaining notes are on the crystal's structure and ground state.", "The crystal lies 60 meV per atom above another structure of this formula, one from our own calculations in space group I4_1/amd."]}, "run_times": {"this_property": ["r²SCAN single point with electric field gradients (6 atoms, 4,500 k-points): 45 s on 16 vCPUs (Intel Xeon).", "r²SCAN single point with electric field gradients on a coarser k-mesh as a check (6 atoms, 2,160 k-points): 3.7 min on 4 vCPUs (Intel Xeon).", "r²SCAN single point (6 atoms, 972 k-points): 57 s on 4 vCPUs (Intel Xeon).", "Together these used 31 vCPU-minutes."]}}